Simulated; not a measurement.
{"formula": "La2GeWO8", "space_group": "I-4", "property": "electronic permittivity and Born charges", "method": {"name": "HSE06 perturbation theory, with the ions held, on the structure from r²SCAN", "program": "dft", "known_error": "In our tests of HSE06 on 19 crystals without moments, the electronic permittivity was typically 2% from the measured one, and at worst 35% too low."}, "notes": ["The indices and the reflectance, at normal incidence, hold well below the gap and above the vibrations, and the polarisability is by Clausius and Mossotti's relation. A single permittivity is a mean over directions, and the single index and the reflectance follow from the mean electronic permittivity. The principal indices are listed lowest first, and the birefringence is their spread.", "Tensors have x along a and y in the plane of a and b, and a Born tensor is that of the atom at its site's listed position, with a row for each direction of the field. An element's sites are numbered in the structure's order.", "The structure's stability wasn't tested in HSE06.", "The values leave out spin–orbit coupling.", "The remaining notes are on the crystal's structure and ground state.", "In a wide-gap oxide of Ti, V, Nb, Ta, Mo or W, the gap in r²SCAN is typically 0 to 15% below the measured edge of absorption, by our tests."], "caution": "The crystal's structure or ground state is in some doubt; see the notes after the results.", "structure": {"cell": {"a": 5.301, "c": 11.676}, "sites": [["La", "2a", 0, 0, 0], ["La", "2c", 0, 0.5, 0.25], ["Ge", "2b", 0, 0, 0.5], ["W", "2d", 0, 0.5, 0.75], ["O", "8g", 0.1419, 0.2506, 0.8301], ["O", "8g", 0.153, 0.7652, 0.4156]], "relaxed_in": "r²SCAN", "starting_structure": "a guess, made by putting other elements into another crystal's structure, and relaxing or resizing it with learned potentials"}, "values": {"electronic_permittivity": 3.91, "refractive_index": 1.98, "principal_refractive_indices": [1.956, 1.987, 1.987], "birefringence": 0.031, "reflectance_below_the_gap": 0.108, "electronic_polarisability_Å3_per_formula_unit": 19.3, "electronic_permittivity_tensor": [[3.95, 0, 0], [0, 3.95, 0], [0, 0, 3.83]], "born_charges_e": [{"site": "La1", "mean": 4.43, "tensor": [[4.33, -0.3, 0], [0.3, 4.33, 0], [0, 0, 4.61]]}, {"site": "La2", "mean": 4.38, "tensor": [[4.5, 0.08, 0], [-0.08, 4.5, 0], [0, 0, 4.15]]}, {"site": "Ge", "mean": 3.53, "tensor": [[3.51, 0.1, 0], [-0.1, 3.51, 0], [0, 0, 3.58]]}, {"site": "W", "mean": 5.4, "tensor": [[5.69, 0.12, 0], [-0.12, 5.69, 0], [0, 0, 4.81]]}, {"site": "O1", "mean": -2.18, "tensor": [[-1.82, 0.97, -0.25], [0.95, -2.76, 1.07], [-0.18, 0.94, -1.97]]}, {"site": "O2", "mean": -2.25, "tensor": [[-2.13, 0.42, 0.08], [0.44, -2.31, -0.39], [0.03, -0.5, -2.32]]}]}, "ground_state": {"method": "r²SCAN", "program": "dft", "energy_above_hull_meV_per_atom": 0, "magnetic_order": "none"}, "notes_on_the_results": {"notes": ["The remaining notes are on the crystal's structure and ground state.", "In a separate calculation of its elastic constants at 0 K, a strain lowered the structure's energy, so it came out mechanically unstable. These values are for it undistorted."]}, "run_times": {"this_property": ["HSE06 single point (12 atoms, 16 k-points): 6 s on 16 vCPUs (AMD EPYC).", "HSE06 DFPT permittivity and Born charges with their ground state (12 atoms, 16 k-points, further k-points of its own for the field's response): 21 s on 16 vCPUs (AMD EPYC).", "Together these used 7.2 vCPU-minutes."]}}